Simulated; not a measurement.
{"formula": "Yb(IO3)3", "space_group": "P2_1/c", "property": "band gap", "method": {"name": "HSE06, without phonons or spin–orbit coupling", "program": "dft", "known_error": "We have no test on such magnets, and in our tests on 44 magnetic insulators of 3d metals HSE06 missed the measured gap by 0.7 eV on average."}, "notes": ["Spin–orbit coupling, which is left out, splits a partly filled f shell, and may change this gap markedly.", "Coordinates of k are in the reciprocal axes of the conventional cell.", "The remaining notes are on the crystal's structure and ground state.", "r²SCAN binds trivalent Yb too weakly, by about 0.6 eV for each Yb atom beyond its usual error, and divalent YbCl₂ by 0.4, in our tests against measurement. It also puts Yb's filled 4f levels too high, which narrows the gap of a compound of divalent Yb or closes it.", "r²SCAN can choose the wrong magnetic order, or give one to a crystal that really has none."], "caution": "Some of these results are doubtful; see the notes after them.", "values": {"band_gap_eV": 4.36, "gap_type": "indirect, but nearly direct", "valence_top_at": "zone-boundary point k = (0.5, 0.5, −0.5)", "conduction_bottom_at": "Γ", "least_direct_gap_eV": 4.37, "least_direct_gap_at": "Γ", "band_gap_with_spin_orbit_eV": null}, "structure": {"cell": {"a": 8.692, "b": 6.16, "c": 16.409, "beta": 114.77}, "sites": [["Yb", "4e", 0.1509, 0.2337, 0.1103], ["I", "4e", 0.0729, 0.2088, 0.3573], ["I", "4e", 0.3487, 0.6534, 0.5175], ["I", "4e", 0.414, 0.5862, 0.801], ["O", "4e", 0.0671, 0.0247, 0.6866], ["O", "4e", 0.1206, 0.1587, 0.4731], ["O", "4e", 0.0928, 0.5836, 0.6705], ["O", "4e", 0.1204, 0.6724, 0.4753], ["O", "4e", 0.3396, 0.5743, 0.8888], ["O", "4e", 0.3465, 0.1857, 0.258], ["O", "4e", 0.346, 0.0498, 0.9354], ["O", "4e", 0.3643, 0.0123, 0.6359], ["O", "4e", 0.3683, 0.0255, 0.1102]], "relaxed_in": "r²SCAN", "starting_structure": "a calculated one from the Materials Project"}, "ground_state": {"method": "r²SCAN", "program": "dft", "energy_above_hull_meV_per_atom": 0, "band_gap_eV": 0.9, "band_gap_with_spin_orbit_eV": 0.8, "magnetic_order": "antiferromagnetic", "kind_of_order_is_decided_in_this_method": false}, "notes_on_the_results": {"notes": ["The moments change markedly in HSE06: one on Yb is 0.99 μB and has turned over, against 0.94 μB in r²SCAN.", "HSE06 with spin–orbit coupling isn't set up here for magnets. The change that the coupling makes in r²SCAN would leave a gap of 4.26 eV, but what it does to this partly filled shell there needn't hold in HSE06.", "The remaining notes are on the crystal's structure and ground state.", "The magnetic order is undecided, since the lowest states are too close to rank with confidence.", "The gap depends on the order: in r²SCAN and on the same k-points, another state, with a net moment of 0.5 μB per formula unit, has a gap that is 0.05 eV narrower.", "The ground state's band edges weren't searched for again with spin–orbit coupling, so its gap with that may be too wide."]}, "run_times": {"this_property": ["HSE06 single point with band energies (52 atoms, 8 k-points, bands at 4 k-points, spin-polarised): 65 min on 32 vCPUs (Intel Xeon)."]}}